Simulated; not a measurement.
{"reaction": "[Ag(C₂H₄NO₂)(H₂O)₂] ⇌ [Ag(C₂H₄NO₂)(OH)]⁻ + H₂O + H⁺", "what": "Loss of a proton from Ag(I) with 1 × glycinate, at a net charge of 0", "ligand": {"name": "glycinate", "as_a_neutral_molecule": "C₂H₅NO₂", "SMILES_without_its_movable_protons,_and_with_its_donors_numbered": "[NH2:1]CC([O-:2])=[O:3]"}, "about": "An equilibrium in water at 25 °C and infinite dilution, of the sort that decides what wet etches, cleans and polishes dissolve and keep in solution. A complex here has one central atom, and is given in its lowest form found, with whatever number of bound waters that has. Ions and ligands are crossed to fill series, so many of these species would really precipitate, polymerise or react further, or form too slowly to be seen, and none of that is considered.", "series": ["Loss of a proton from M(I) with 1 × glycinate, at a net charge of 0", "Loss of a proton from Ag(I) with 1 × L, at a net charge of 0", "Loss of a proton from Ag(I) with n × glycinate, at a net charge of +1 − n", "Loss of a proton from Ag(I) with 1 × glycinate, at a net charge of q"], "method": {"solvent": "There are two models of the water, both inside a continuum. The fuller one gives each solute 12 explicit outer waters, beyond any that are bound to its centre. The other has no outer waters. The continuum has no hydrogen bonds, and hydrates small or highly charged ions too weakly, so without outer waters a reaction that neutralises charge is often too favourable by many powers of ten.", "structures": "The learned potential OrbMol-v2, with a cheap continuum and corrections from DFT, searched the number of bound waters, the donors, the protons' places, the shape and the conformation. The lowest forms were then relaxed in B3LYP-D4 by PySCF, in C-PCM water with SMD's radii, with def2-SVP on H to F, def2-TZVP on heavier atoms (less the main groups' f functions), and diffuse functions on N, chalcogens and halogens. They were ranked by their free energy in ωB97M-V, the main method, less 8 kJ/mol for each bound water, which is our estimate of its gain from outer waters. The lowest was given outer waters, as were any close second and any likely form with one or two more bound waters, which may last only among outer ones. The lowest of those was then taken, by that method and the potential's vibrations, or by DFT's own where those were in doubt. It's used in every method. The model with no outer waters uses the form from which that cluster was begun, which needn't be its own lowest. Except under its clusters, a species is described below as it is with no outer waters.", "outer_waters": "The learned potential searched about 250 arrangements of the outer waters on that form, and B3LYP-D4 relaxed the whole of the likeliest cluster in which the solute keeps its protons and ligands. Its vibrations are from one-sided differences of DFT's forces, less the potential's estimate of their anharmonic error. A solute X has the chemical potential of X(H₂O)₁₂, less that of (H₂O)₁₂ at a twelfth of the liquid's concentration. One minimum so stands for the liquid's many arrangements. Bound waters may come off as it relaxes, which leaves more than 12 outer ones, and those further ones are subtracted at water's own chemical potential. The solute's conformation isn't searched again among the waters, so it may keep an inner hydrogen bond that they would really open. A free ligand, or an ion with only water's ligands, usually has the mean of two or three independent searches. Any CCSD(T) value with outer waters is ωB97M-V's, plus what CCSD(T) changes in the reaction without them, in which each proton is for this counted as H₃O⁺ less H₂O. There is none if a species has another form among the waters.", "free_energies": "All methods share the terms for nuclear motion: a rigid rotor with B3LYP-D4's unscaled harmonic vibrations, from differences of its forces, with Grimme's free-rotor entropy for modes under about 100 cm⁻¹. Small imaginary wavenumbers, which waters' nearly free turns often give, count as real. The terms include the spin's multiplicity and the symmetry number, which for a complex and its clusters is that of its donors on the nearest ideal polyhedron, halved if it's chiral and its ligand isn't. A linear complex has the whole molecule's, if that is larger. Other forms, conformers and orbital degeneracy aren't counted. Solutes are at 1 mol/L, and water is the pure liquid.", "energies": "Final energies are single points by PySCF, in the def2-TZVPD basis with density fitting, in SMD's continuum of water at 25 °C, with SMD18's radii for Br and I and at least 2 Å for each metal. Elements past Kr have def2's scalar-relativistic core potentials, and there is no other relativity, no spin–orbit coupling and no counterpoise correction. The second continuum is C-PCM, with 1.2 times the van der Waals radii (1.32 Å for H, and at least 2.4 Å for metals) and no surface tensions. The values in a vacuum are on the same structures. There most ions with two or more negative charges don't bind their last electrons, which only the basis holds in. CCSD(T) is a composite estimate of its basis limit in a vacuum, with ωB97M-V's solvation energy added: Hartree–Fock in quadruple zeta, MP2's correlation extrapolated from triple and quadruple zeta (both by PySCF), and Psi4's DLPNO-CCSD(T) less its local MP2 in triple zeta, with its normal cut-offs, but for a tight one on pairs and looser ones on triples. The bases are jun-cc-pV(n+d)Z for H, B to F and Al to Cl, cc-pwCVnZ for the d block, and aug-cc-pwCVnZ less its highest diffuse shell for the heavier p block, with core potentials from Cu on. The d block's outer cores and the heavier p block's d shells are correlated, and other cores are frozen. On 14 small reactions of ours, the local approximation was 0.014 eV (0.6% of their mean size) from canonical CCSD(T) on average, and at most 0.04 eV (3%), and bound every complex a little too weakly.", "water": "With outer waters, a water molecule's chemical potential is the step from (H₂O)₁₂ to (H₂O)₁₃, by the means of about 16 searches of each. Without them, it's that of one molecule in the continuum, at 55.34 mol/L.", "protons": "With outer waters, the proton's chemical potential is calculated, as the step from (H₂O)₁₂ to H⁺(H₂O)₁₂. Without them it isn't calculated: its hydration free energy is −1112.5 kJ/mol, which Tissandier and colleagues derived from measurements (as given by Kelly, Cramer and Truhlar, J. Phys. Chem. B 111, 408).", "properties": "Charges, spins and Wiberg's bond orders are of ωB97M-V's orbitals in SMD, in intrinsic atomic orbitals that are built on the free atoms' Hartree–Fock orbitals. The frontier levels are that calculation's too, where the lowest empty one is often a diffuse state, and the dipole is about the centre of mass.", "tests": "Of 464 species that were searched again with twice the starts, 13 came out over 14 kJ/mol lower with outer waters, which is 2.5 powers of ten in a constant, and 13 as much higher. The largest fall was 25 kJ/mol. Of 925 searches of outer waters on ions that had several, 1 ended over 25 kJ/mol above their middle one, or the lower of two. Such a stray is left out, but wouldn't be noticed in a complex with a ligand, which nearly always has only one. In 189 reactions with no outer waters, ωB97M-V/def2-QZVPPD was 2.9 kJ/mol from the main method on average (4.2% of their free energies' mean size). In 189 reactions with no outer waters, ωB97M-V by Psi4 was 0.9 kJ/mol from the main method on average (1.3% of their free energies' mean size).", "runs": "The runs below include those on rival forms, whose warnings needn't apply to the forms that are used."}, "results": [{"model": "with 12 outer waters", "equation": "[Ag(C₂H₄NO₂)(H₂O)₂] ⇌ [Ag(C₂H₄NO₂)(OH)]⁻ + H₂O + H⁺", "known_error": "Against 183 pKa values of complexes and oxoacids that were measured, or follow from measured constants, ωB97M-V's values with 12 outer waters were 1.6 powers of ten off on average (26% of their mean size), with a mean error of −0.3. The other methods' average misses were: PBE0-D3(BJ) 2.2, r²SCAN-D4 2.6, CCSD(T) 2.1 (on 81). Between like-charged cases that differ only in the ion or the ligand, the 1548 changes were off by 55% of their measured mean size, and 90% of the 1221 of a power of ten or more had the right sign. Within one oxidation state, the 563 changes were off by 80% of their measured mean size, and 85% of the 362 of a power of ten or more had the right sign. The check of ωB97M-V, whose marks were 2 powers of ten, 50% and 85%, was missed. For the 50 with this case's charges, the mean error was −1.0, with a standard deviation of 2.2. For the 2 with this ion, the mean error was −0.2. Too few have this ligand to give an error for those.", "scatter": "Independent searches of one solute's outer waters scatter by about 6 kJ/mol, which here is a standard deviation of about 1.4 in the value.", "pKa": {"ωB97M-V": 9.9, "PBE0-D3(BJ)": 9.0, "r²SCAN-D4": 7.4}, "agreement": "The 3 methods agree in sign, and span 2.5, or 25% of ωB97M-V's value. They share the structures and the model of the water, whose errors aren't in that spread."}, {"model": "with no outer waters", "equation": "[Ag(C₂H₄NO₂)(H₂O)₃] ⇌ [Ag(C₂H₄NO₂)(OH)]⁻ + 2 H₂O + H⁺", "known_error": "Against 184 pKa values of complexes and oxoacids that were measured, or follow from measured constants, ωB97M-V's values with no outer waters were 3.7 powers of ten off on average (61% of their mean size), with a mean error of −1.6. The other methods' average misses were: PBE0-D3(BJ) 3.7, r²SCAN-D4 3.6, LC-ωPBE-D3(BJ) 3.8, CCSD(T) 4.3 (on 98). Between like-charged cases that differ only in the ion or the ligand, the 1583 changes were off by 91% of their measured mean size, and 87% of the 1256 of a power of ten or more had the right sign. Within one oxidation state, the 564 changes were off by 118% of their measured mean size, and 85% of the 363 of a power of ten or more had the right sign. The check of ωB97M-V, whose marks were 2 powers of ten, 50% and 85%, was missed. For the 51 with this case's charges, the mean error was −1.4, with a standard deviation of 3.9. For the 2 with this ion, the mean error was −2.1. Too few have this ligand to give an error for those.", "pKa": {"ωB97M-V": 9.2, "PBE0-D3(BJ)": 10.7, "r²SCAN-D4": 9.6, "LC-ωPBE-D3(BJ)": 10.4, "CCSD(T)": 8.5}, "agreement": "The 5 methods agree in sign, and span 2.2, or 24% of ωB97M-V's value. They share the structures and the model of the water, whose errors aren't in that spread.", "in_another_continuum": {"ωB97M-V in C-PCM": 11.9}}], "free_energy's_parts_kJ_per_mol": {"ωB97M-V energy in a vacuum": 1498.0, "ωB97M-V SMD solvation": -230.9, "the protons' cited hydration": -1112.5, "B3LYP-D4 nuclear motion, with spin and symmetry": -102.2, "total with no outer waters": 52.4, "ωB97M-V change to the model with outer waters": 4.3, "total with 12 outer waters": 56.7}, "species": [{"species": "[Ag(C₂H₄NO₂)(H₂O)₃]", "spin": "singlet", "coordination_number": 4, "shape": "distorted seesaw", "opposite_each_other": ["H₂O and amine N of C₂H₄NO₂"], "bonds_to_the_centre": [{"donor": "amine N of C₂H₄NO₂", "B3LYP-D4_lengths_Å": [2.198], "ωB97M-V_bond_orders": [0.27]}, {"donor": "H₂O", "B3LYP-D4_lengths_Å": [2.254, 2.784, 2.786], "ωB97M-V_bond_orders": [0.15, 0.04, 0.04]}], "ωB97M-V_charges_e": {"Ag": 0.7, "C₂H₄NO₂": -0.73, "H₂O, on average": 0.01}, "most_positive_proton": {"on": "O", "ωB97M-V_charge_e": 0.432, "B3LYP-D4_bond_length_Å": 0.972}, "ωB97M-V_levels_eV": {"highest filled": -9.258, "lowest empty": 0.503}, "ωB97M-V_dipole_D": 13.11, "ωB97M-V_SMD_solvation_energy_kJ_per_mol": -159.5, "CCSD_T1_diagnostic": 0.0137, "B3LYP-D4_zero_point_energy_kJ_per_mol": 369.8, "symmetry_number": 1, "searched": {"relaxations by the learned potential": 352, "constitutions ranked by DFT": 44, "forms that DFT began to relax": 14}, "other_forms": [{"form": "[Ag(C₂H₄NO₂)(H₂O)]", "spin": "singlet", "shape": "T-shaped", "donors": {"amine N of C₂H₄NO₂": 1, "carboxyl O of C₂H₄NO₂": 1, "H₂O": 1}, "free_energy_above_it_with_no_outer_waters_kJ_per_mol": {"ωB97M-V": -14.4, "PBE0-D3(BJ)": -14.4, "r²SCAN-D4": -8.8, "LC-ωPBE-D3(BJ)": -20.3}}, {"form": "[Ag(C₂H₄NO₂)(H₂O)₂]", "spin": "singlet", "shape": "T-shaped", "donors": {"amine N of C₂H₄NO₂": 1, "H₂O": 2}, "free_energy_above_it_with_no_outer_waters_kJ_per_mol": {"ωB97M-V": -0.7, "PBE0-D3(BJ)": -1.8, "r²SCAN-D4": 2.3, "LC-ωPBE-D3(BJ)": -4.4}}], "B3LYP-D4_harmonic_wavenumbers_cm⁻¹": "27 35 37 51 58 61 71 91 94 156 164 191 192 201 253 282 325 371 374 449 474 535 547 604 640 680 754 905 968 1064 1094 1168 1291 1364 1439 1460 1565 1576 1580 1587 1598 3029 3141 3476 3486 3543 3553 3750 3820 3822 3824", "B3LYP-D4_atoms_Å": "Ag 0.000 0.000 0.000; N 2.128 -0.173 -0.519; C 2.966 -0.615 0.614; C 2.838 0.347 1.801; O 2.725 -0.155 2.952; O 2.847 1.584 1.544; H 2.447 0.744 -0.842; H 2.255 -0.812 -1.307; H 2.658 -1.624 0.915; H 4.033 -0.651 0.328; O -2.248 0.088 0.138; O 0.071 -1.148 2.536; O 0.220 2.470 1.270; H 0.189 3.089 0.526; H 0.973 -0.869 2.803; H -2.522 0.789 0.753; H -2.613 -0.730 0.514; H 1.175 2.257 1.379; H -0.521 -0.560 3.028", "forms_compared_with_outer_waters": {"about": "Each is from its own search, and as DFT left it. Their free energies are by ωB97M-V and the learned potential's vibrations, and are unsure by about 10 kJ/mol. ", "forms": [{"form": "[Ag(C₂H₄NO₂)(H₂O)₂]", "spin": "singlet", "shape": "T-shaped", "donors": {"amine N of C₂H₄NO₂": 1, "H₂O": 2}, "free_energy_kJ_per_mol": 0}, {"form": "[Ag(C₂H₄NO₂)(H₂O)]", "spin": "singlet", "shape": "T-shaped", "donors": {"amine N of C₂H₄NO₂": 1, "carboxyl O of C₂H₄NO₂": 1, "H₂O": 1}, "free_energy_kJ_per_mol": 2}]}, "its_clusters_with_outer_waters": [{"its_form_in_this_cluster": {"form": "[Ag(C₂H₄NO₂)(H₂O)₂]", "spin": "singlet", "shape": "T-shaped", "donors": {"amine N of C₂H₄NO₂": 1, "H₂O": 2}}, "hydrogen_bonds_given_to_the_outer_waters": 4, "hydrogen_bonds_taken_from_them": 6, "ωB97M-V_charge_on_them_e": -0.11, "B3LYP-D4_bonds_to_the_centre_Å": {"amine N of C₂H₄NO₂": [2.173], "H₂O": [2.203, 2.726]}, "ωB97M-V_chemical_potential_less_that_with_no_outer_waters_kJ_per_mol": -7.3}], "the_first_cluster's_B3LYP-D4_atoms_Å": "Ag 0.000 0.000 0.000; N 2.060 -0.191 -0.667; C 3.035 -0.607 0.360; C 2.901 0.205 1.649; O 2.845 -0.422 2.737; O 2.858 1.471 1.543; H 2.323 0.705 -1.096; H 2.089 -0.868 -1.432; H 2.879 -1.668 0.588; H 4.070 -0.481 -0.006; O -2.110 0.522 0.362; O 0.124 -1.409 2.331; O 0.631 3.151 1.049; H 0.423 3.187 0.083; H 1.084 -1.394 2.497; H -2.093 1.176 1.108; H -2.664 -0.261 0.646; H 1.364 2.509 1.147; H -0.231 -0.716 2.944; O 2.832 3.225 3.652; H 2.870 2.595 2.889; H 2.200 3.905 3.374; O -3.533 -1.633 1.009; H -3.049 -2.149 1.710; H -4.399 -1.428 1.394; O -2.332 1.877 -2.023; H -3.119 2.442 -2.038; H -2.387 1.380 -1.173; O -2.537 -1.370 5.131; H -3.420 -0.975 5.185; H -1.946 -0.640 4.822; O -0.801 0.475 4.102; H -1.103 1.218 3.530; H 0.095 0.726 4.448; O -1.603 2.349 2.272; H -2.153 3.121 2.477; H -0.770 2.700 1.843; O 1.770 0.934 4.877; H 2.192 0.409 4.151; H 2.044 1.850 4.653; O -2.093 -2.968 2.890; H -1.210 -2.599 2.665; H -2.329 -2.486 3.718; O -0.284 5.959 -2.367; H -0.402 6.552 -1.608; H -1.059 6.127 -2.927; O -0.007 3.307 -1.604; H -0.153 4.241 -1.879; H -0.849 2.826 -1.792; O 4.202 2.936 -0.311; H 3.724 2.388 0.361; H 4.162 3.841 0.032; O 2.467 2.315 -2.395; H 1.584 2.672 -2.150; H 3.081 2.647 -1.703"}, {"species": "[Ag(C₂H₄NO₂)(OH)]⁻", "spin": "singlet", "coordination_number": 2, "shape": "linear", "opposite_each_other": ["OH and amine N of C₂H₄NO₂"], "bonds_to_the_centre": [{"donor": "amine N of C₂H₄NO₂", "B3LYP-D4_lengths_Å": [2.142], "ωB97M-V_bond_orders": [0.28]}, {"donor": "OH", "B3LYP-D4_lengths_Å": [2.077], "ωB97M-V_bond_orders": [0.32]}], "ωB97M-V_charges_e": {"Ag": 0.63, "C₂H₄NO₂": -0.83, "OH": -0.8}, "most_positive_proton": {"on": "O", "ωB97M-V_charge_e": 0.365, "B3LYP-D4_bond_length_Å": 0.968}, "ωB97M-V_levels_eV": {"highest filled": -9.112, "lowest empty": 0.83}, "ωB97M-V_dipole_D": 14.86, "ωB97M-V_SMD_solvation_energy_kJ_per_mol": -328.8, "CCSD_T1_diagnostic": 0.0168, "B3LYP-D4_zero_point_energy_kJ_per_mol": 213.0, "symmetry_number": 1, "searched": {"relaxations by the learned potential": 176, "constitutions ranked by DFT": 15, "forms that DFT began to relax": 9}, "B3LYP-D4_harmonic_wavenumbers_cm⁻¹": "34 47 88 103 109 190 259 375 452 499 565 598 679 704 897 974 1075 1114 1176 1304 1360 1419 1457 1565 1584 3037 3124 3478 3541 3800", "B3LYP-D4_atoms_Å": "Ag 0.000 0.000 0.000; N 0.549 1.069 1.773; C -0.318 0.869 2.951; C -0.318 -0.574 3.473; O 0.567 -1.364 3.052; O -1.206 -0.849 4.327; H 0.591 2.068 1.556; H 1.506 0.793 2.011; H 0.008 1.513 3.787; H -1.347 1.159 2.695; O -0.530 -1.079 -1.693; H -0.672 -0.443 -2.409", "its_clusters_with_outer_waters": [{"hydrogen_bonds_given_to_the_outer_waters": 1, "hydrogen_bonds_taken_from_them": 7, "ωB97M-V_charge_on_them_e": -0.51, "B3LYP-D4_bonds_to_the_centre_Å": {"amine N of C₂H₄NO₂": [2.15], "OH": [2.12]}, "ωB97M-V_chemical_potential_less_that_with_no_outer_waters_kJ_per_mol": -28.1}], "the_first_cluster's_B3LYP-D4_atoms_Å": "Ag 0.000 0.000 0.000; N 1.235 1.573 -0.789; C 2.309 2.098 0.070; C 3.510 1.165 0.177; O 3.695 0.324 -0.747; O 4.275 1.328 1.168; H 0.555 2.327 -0.950; H 1.623 1.311 -1.699; H 1.912 2.302 1.071; H 2.698 3.052 -0.330; O -1.394 -1.340 0.871; O -1.438 0.327 3.050; O 2.593 -2.203 -0.612; H -2.288 -1.127 0.566; H -1.391 -0.242 3.851; H -1.470 -0.307 2.286; H 2.923 -1.286 -0.726; H 1.882 -2.314 -1.286; O 2.124 -2.220 2.074; H 3.018 -2.394 2.456; H 2.243 -2.241 1.092; O -1.095 -1.609 5.037; H -0.291 -1.417 5.544; H -0.792 -2.182 4.283; O -0.925 3.615 -0.360; H -1.771 3.334 -0.737; H -0.962 3.329 0.584; O 1.476 0.305 3.049; H 1.684 -0.582 2.675; H 0.501 0.356 3.037; O -1.118 -3.564 -0.572; H -1.208 -2.742 -0.001; H -0.656 -4.205 -0.011; O -0.874 2.915 2.314; H -1.082 1.997 2.608; H -1.474 3.481 2.822; O 5.939 -1.218 -0.990; H 5.130 -0.649 -0.915; H 5.601 -2.094 -1.230; O 6.046 -0.665 1.758; H 5.417 0.083 1.592; H 6.181 -1.022 0.853; O 0.559 -2.569 -2.448; H 0.766 -3.246 -3.110; H -0.080 -3.000 -1.821; O -0.412 -3.005 2.801; H 0.538 -2.825 2.610; H -0.881 -2.446 2.133; O 4.633 -2.526 3.148; H 5.178 -1.866 2.640; H 5.047 -3.384 2.971; O 3.832 3.166 3.138; H 4.694 3.584 3.273; H 3.980 2.514 2.408"}], "run_times": ["a search by a learned potential (OrbMol-v2, with a cheap continuum), with single points and forces by B3LYP-D4 in C-PCM water in PySCF, 3 runs (18 to 19 atoms): 224 to 423 s each on 8 vCPUs (AMD EPYC, Intel Xeon).", "relaxation of the likeliest forms by B3LYP-D4 in C-PCM water, in PySCF, 3 runs (18 to 19 atoms): 482 to 682 s each on 8 vCPUs (AMD EPYC).", "a search by a learned potential (OrbMol-v2, with a cheap continuum), with single points by B3LYP-D4 in C-PCM water in PySCF (3 atoms): 18 s on 8 vCPUs (AMD EPYC).", "relaxation of the likeliest forms by B3LYP-D4 in C-PCM water, in PySCF (3 atoms): 17 s on 4 vCPUs (AMD EPYC).", "vibrations by B3LYP-D4 in C-PCM water, in PySCF, 3 runs (3 to 13 atoms): 5 to 319 s each on 4 vCPUs (AMD EPYC).", "def2-TZVPD single points in PySCF, in four functionals in SMD water, and in ωB97M-V also in C-PCM and a vacuum, 7 runs (3 to 19 atoms): 11 to 455 s each on 4 vCPUs (AMD EPYC).", "vibrations by B3LYP-D4 in C-PCM water, in PySCF, 2 runs (16 to 19 atoms): 179 to 278 s each on 16 vCPUs (AMD EPYC, Intel Xeon).", "a search of outer waters by a learned potential (OrbMol-v2, with a cheap continuum), 4 runs (48 to 55 atoms): 780 to 1,246 s each on 32 vCPUs (AMD EPYC).", "relaxation with outer waters by B3LYP-D4 in C-PCM water, in PySCF, 4 runs (48 to 55 atoms): 671 to 1,016 s each on 16 vCPUs (AMD EPYC).", "def2-TZVPD single points in PySCF, in three functionals in SMD water (55 atoms): 665 s on 32 vCPUs (AMD EPYC).", "def2-TZVPD single points in PySCF, in three functionals in SMD water, 3 runs (48 to 54 atoms): 805 to 1,364 s each on 16 vCPUs (AMD EPYC, Intel Xeon).", "vibrations with outer waters by B3LYP-D4 in C-PCM water, in PySCF, 6 runs (48 to 55 atoms): 1,345 to 2,456 s each on 32 vCPUs (AMD EPYC, Intel Xeon).", "a search for forms with more bound waters by a learned potential (OrbMol-v2, with a cheap continuum), with single points by B3LYP-D4 in C-PCM water in PySCF (18 atoms): 75 s on 8 vCPUs (AMD EPYC)."]}